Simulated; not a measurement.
{"material": "amorphous SiO₂/largely crystalline HfO₂ with an oxide layer of C, at 10.9×10¹⁴ cations/cm²", "family": "thinner and thicker dipole layers between amorphous silica and largely crystalline hafnia", "design": {"dopant": "C", "codopant": null, "share": 50, "cations": 12}, "added_cations_1e14_per_cm2": {"C": 10.88}, "method": "Learned potentials made this structure. NEP89 quenched the two films, and PET-MAD relaxed them, and then, with every mass set to 25 u, melted the middle of the stack at 5000 K, held it at 3200 K for 4.5 ps, cooled it to 1400 K in 9 ps and then to 100 K, and relaxed it. r²SCAN at 500 eV (PAW, Γ point, dipole correction) then relaxed it for up to 12 steps, towards 0.12 eV/Å. Atoms tagged 0 stayed where the potentials put them, and those tagged 2 moved as one body. The undoped stacks' and crystalline oxides' values were calculated beforehand in the DFT code, with the same PAW files. A threshold shift is the vacuum step of a blank, which is the same stack with a layer of HfO₂, less this stack's. In trials with C alone, at eight cations a cell, no chain of bonds joined the silica to the hafnia in 12 of 16 cells. The shift of such a cell is that of two separate faces with the oxide between them, and not of a bonded gate stack. About half of the carbon was free CO₂. The blank's layer has as many cations as this one. What HSE06 adds to the blank is taken from a blank with eight. No cell was tested for whether bonds still join the silica to the hafnia.", "check_against_measurements": "At this dose the method failed its check. With La, Al and Y, mean shifts from the blank were 0.37 V off, where predicting no shift gives 0.29, though the three came out in the measured order. From the stack with no layer, which wasn't the check's zero, they were 0.20 V off. The measured values were interpolated or scaled from other doses, and the other elements and quantities are unchecked at this one. No measured shift was compared for C.", "limits": "There is no silicon channel, gate metal or fixed charge, and the layer was put at the interface by hand. The potentials have no explicit long-range electrostatics. PET-MAD's energies favour large dipoles more than r²SCAN's do, so it probably exaggerates differences between layers. The slab's free faces can set its gap. The melt's height is fixed by an assumed volume for each oxide, which the added thickness mostly repeats.", "note": "This is one small glass. Its step scatters from glass to glass by 0.6 to 1.2 V, depending on the layer, so only the mean of many is a prediction. A state's shares are as the DFT code divides it among the atoms, and another division would give other shares.", "zero_of_the_shifts": "The blank only adds HfO₂ to HfO₂, which should shift nothing, yet its vacuum step lies 0.41 ± 0.05 V from that of the stack with no layer, for an unknown cause. So the zero of these shifts is unsure by about that much, and those from the blank were mostly more negative than the measured ones.", "r2SCAN": {"vacuum_step_hafnia_less_silica_eV": 0.068, "slab_gap_eV": 3.957, "highest_filled_state_shares": {"Si": 0.0, "O": 0.96, "Hf": 0.04, "C": 0.0}, "lowest_empty_state_shares": {"Si": 0.27, "O": 0.7, "Hf": 0.0, "C": 0.03}, "threshold_shift_V": -1.382, "largest_force_left_eV_per_angstrom": 0.74, "dopants": {"C": {"effective_coordination_number": 2.07, "oxygen_bond_angstrom": 1.17, "share_of_its_oxygens_on_Si": 0.0, "share_of_its_oxygens_on_Hf": 0.2}}, "Si_O_Si_bridges": 48, "oxygens_on_one_Si": 0, "O_O_bonds": 0}, "structure_from_the_learned_potentials": {"cell_angstrom": [10.5, 10.5, 32.0], "elements": "Si Si Si Si O Si O O O O O O O O Si O Si O O O O Si Si O Si O Si Si O Si O Si O O Si O O Si Si O Si O O O Si O Si O O O O O O O O Si O O O Si O O O O O O Si O O O Si O O O O Hf Hf Hf O O Hf O Hf O Hf O O Hf O O Hf Hf O O Hf Hf O O Hf Hf O O O O Hf O O Hf O Hf O O Hf O O O O O O O Hf O O O O Hf Hf O O O O O Hf Hf O O O O O O O O Hf Hf O O O C C O C C C O O O C O O O O O O O O O C O O O C O C O C C O O O C", "tags": "101101010100101010011001100100000010100100011100110111110010110101011110122222222111122111122121111111221112212121212212111211212211122212122222111111111111111111111111111111111111", "positions_angstrom": [[5.199, 10.046, 11.656], [0.029, 0.477, 6.143], [3.936, 2.092, 11.496], [1.393, 1.152, 9.823], [0.359, 4.674, 5.504], [9.291, 2.526, 10.902], [9.82, 3.483, 7.526], [8.66, 1.209, 11.609], [0.684, 6.24, 7.714], [6.804, 9.8, 11.817], [0.181, 1.954, 5.492], [3.672, 9.9, 7.795], [10.283, 7.615, 9.914], [10.15, 7.222, 5.515], [4.465, 3.946, 9.41], [7.643, 7.976, 5.593], [10.29, 6.211, 9.059], [6.54, 6.491, 7.391], [8.519, 3.264, 5.223], [4.874, 10.232, 10.076], [1.463, 8.171, 12.005], [5.299, 6.483, 8.403], [2.772, 0.63, 7.194], [3.653, 3.468, 12.374], [8.314, 10.139, 11.287], [7.267, 3.893, 7.445], [9.726, 9.904, 8.664], [2.904, 4.77, 11.676], [4.418, 3.445, 7.894], [9.18, 8.419, 6.02], [9.658, 9.838, 5.344], [4.358, 3.107, 6.324], [4.987, 6.878, 5.312], [2.139, 1.494, 8.422], [0.015, 5.003, 11.716], [1.559, 10.446, 6.352], [4.205, 8.839, 12.2], [0.732, 6.16, 6.084], [6.57, 6.749, 5.803], [5.3, 7.993, 8.952], [3.713, 6.039, 5.975], [9.44, 8.628, 7.639], [3.912, 6.239, 7.579], [4.9, 2.655, 10.295], [4.168, 9.128, 9.133], [3.388, 6.334, 11.836], [8.556, 4.02, 8.4], [9.779, 0.637, 7.588], [4.768, 0.97, 12.339], [9.398, 9.089, 11.939], [2.232, 6.563, 5.582], [0.236, 2.18, 10.262], [5.431, 5.274, 9.48], [6.109, 9.019, 14.823], [8.347, 3.11, 9.717], [10.412, 7.881, 11.543], [7.074, 5.351, 5.152], [8.817, 5.601, 8.723], [1.447, 4.677, 12.378], [9.993, 3.36, 5.915], [9.958, 6.451, 12.224], [2.574, 1.33, 10.949], [3.708, 4.437, 5.627], [0.61, 10.201, 9.567], [3.584, 1.677, 6.235], [0.371, 5.138, 10.132], [7.146, 3.866, 5.821], [3.047, 4.429, 10.077], [2.991, 8.342, 9.949], [8.458, 9.979, 9.668], [3.016, 7.906, 11.528], [5.812, 2.971, 5.59], [2.902, 2.428, 20.912], [0.73, 6.637, 26.795], [7.734, 6.637, 26.788], [4.234, 0.018, 25.317], [5.983, 2.683, 26.418], [7.733, 0.02, 25.319], [5.983, 4.153, 25.025], [9.485, 6.682, 24.832], [9.482, 2.682, 26.424], [3.542, 7.188, 18.305], [4.161, 8.037, 20.481], [5.997, 1.232, 21.477], [1.031, 9.259, 21.492], [5.984, 6.681, 24.832], [9.484, 4.154, 25.034], [4.039, 4.085, 21.467], [2.173, 7.634, 20.914], [4.031, 5.526, 23.125], [0.993, 3.15, 20.442], [7.734, 5.268, 25.315], [7.729, 3.83, 26.845], [2.743, 8.852, 15.665], [0.733, 5.27, 25.32], [6.316, 2.432, 22.894], [4.199, 2.812, 23.028], [5.634, 9.3, 20.371], [9.476, 4.558, 22.248], [2.809, 1.27, 22.634], [1.006, 1.562, 18.854], [6.04, 4.254, 21.938], [2.48, 1.434, 24.835], [2.482, 9.406, 25.034], [9.513, 1.106, 22.617], [0.432, 2.791, 22.351], [0.9, 0.302, 23.128], [0.731, 0.02, 25.32], [5.985, 1.43, 24.835], [5.948, 6.363, 22.575], [2.479, 6.684, 24.837], [8.32, 2.822, 22.601], [4.233, 5.269, 25.316], [9.512, 6.505, 21.521], [4.235, 6.635, 26.79], [3.364, 3.194, 15.627], [9.482, 9.405, 25.029], [4.234, 3.828, 26.843], [4.346, 0.126, 23.274], [5.984, 9.402, 25.028], [5.966, 9.802, 22.243], [7.644, 0.316, 23.244], [7.824, 5.57, 23.241], [0.732, 1.388, 26.795], [5.026, 0.462, 15.471], [9.157, 7.727, 22.897], [2.483, 2.682, 26.42], [0.538, 9.489, 15.334], [7.732, 9.079, 26.845], [0.73, 9.08, 26.846], [0.816, 7.981, 23.054], [2.197, 4.9, 21.18], [2.13, 6.443, 22.624], [2.482, 7.933, 26.422], [4.234, 9.077, 26.844], [0.733, 3.83, 26.848], [7.162, 8.079, 22.582], [7.733, 1.387, 26.794], [4.58, 8.08, 22.435], [4.232, 1.386, 26.789], [2.483, 4.155, 25.031], [9.482, 1.433, 24.838], [5.983, 7.931, 26.418], [9.482, 7.931, 26.418], [1.482, 4.261, 18.316], [4.978, 6.244, 20.708], [6.31, 7.802, 17.638], [3.608, 6.631, 17.289], [0.392, 0.699, 19.555], [3.634, 6.046, 16.299], [1.138, 2.099, 14.414], [8.363, 1.661, 15.5], [5.562, 9.989, 15.139], [9.852, 4.184, 20.365], [8.539, 8.298, 17.231], [10.197, 1.268, 20.544], [0.787, 4.852, 17.587], [0.637, 5.293, 23.266], [0.466, 2.881, 14.945], [4.914, 3.834, 19.318], [9.505, 3.755, 11.966], [7.173, 3.718, 18.812], [5.571, 3.41, 14.959], [0.14, 5.466, 16.866], [3.507, 9.823, 18.601], [0.483, 9.947, 19.482], [1.639, 9.178, 15.493], [4.568, 1.351, 18.261], [6.465, 6.094, 13.777], [7.439, 5.682, 15.843], [7.431, 8.043, 17.437], [9.516, 9.546, 21.95], [6.956, 5.884, 14.804], [8.174, 2.376, 16.393], [4.465, 3.292, 15.278], [4.04, 0.347, 18.451], [8.54, 0.93, 14.617], [2.703, 10.256, 21.312], [1.802, 1.306, 13.89], [6.061, 3.768, 19.07]]}, "structure_after_r2SCAN": {"cell_angstrom": [10.5, 10.5, 32.0], "elements": "Si Si Si Si O Si O O O O O O O O Si O Si O O O O Si Si O Si O Si Si O Si O Si O O Si O O Si Si O Si O O O Si O Si O O O O O O O O Si O O O Si O O O O O O Si O O O Si O O O O Hf Hf Hf O O Hf O Hf O Hf O O Hf O O Hf Hf O O Hf Hf O O Hf Hf O O O O Hf O O Hf O Hf O O Hf O O O O O O O Hf O O O O Hf Hf O O O O O Hf Hf O O O O O O O O Hf Hf O O O C C O C C C O O O C O O O O O O O O O C O O O C O C O C C O O O C", "tags": "101101010100101010011001100100000010100100011100110111110010110101011110122222222111122111122121111111221112212121212212111211212211122212122222111111111111111111111111111111111111", "positions_angstrom": [[5.188, 10.062, 11.652], [0.029, 0.477, 6.143], [3.923, 2.1, 11.493], [1.387, 1.152, 9.822], [0.359, 4.674, 5.504], [9.291, 2.529, 10.906], [9.82, 3.483, 7.526], [8.661, 1.211, 11.618], [0.684, 6.24, 7.714], [6.794, 9.812, 11.822], [0.181, 1.954, 5.492], [3.672, 9.9, 7.795], [10.282, 7.616, 9.909], [10.15, 7.222, 5.515], [4.46, 3.953, 9.408], [7.643, 7.976, 5.593], [10.291, 6.208, 9.059], [6.54, 6.491, 7.391], [8.519, 3.264, 5.223], [4.871, 10.234, 10.072], [1.452, 8.171, 12.002], [5.299, 6.483, 8.403], [2.772, 0.63, 7.194], [3.648, 3.474, 12.369], [8.307, 10.146, 11.289], [7.267, 3.893, 7.445], [9.726, 9.904, 8.664], [2.906, 4.779, 11.681], [4.418, 3.445, 7.894], [9.18, 8.419, 6.02], [9.658, 9.838, 5.344], [4.358, 3.107, 6.324], [4.987, 6.878, 5.312], [2.139, 1.494, 8.422], [0.015, 5.008, 11.719], [1.559, 10.446, 6.352], [4.195, 8.855, 12.2], [0.732, 6.16, 6.084], [6.57, 6.749, 5.803], [5.294, 7.993, 8.953], [3.713, 6.039, 5.975], [9.44, 8.628, 7.639], [3.912, 6.239, 7.579], [4.884, 2.66, 10.29], [4.166, 9.129, 9.133], [3.382, 6.345, 11.833], [8.556, 4.02, 8.4], [9.779, 0.637, 7.588], [4.754, 0.978, 12.332], [9.382, 9.085, 11.933], [2.232, 6.563, 5.582], [0.228, 2.18, 10.252], [5.431, 5.275, 9.478], [5.806, 8.272, 14.831], [8.347, 3.113, 9.72], [10.402, 7.882, 11.538], [7.074, 5.351, 5.152], [8.817, 5.601, 8.723], [1.448, 4.696, 12.382], [9.993, 3.36, 5.915], [9.941, 6.455, 12.219], [2.563, 1.33, 10.95], [3.708, 4.437, 5.627], [0.609, 10.199, 9.567], [3.584, 1.677, 6.235], [0.37, 5.142, 10.135], [7.146, 3.866, 5.821], [3.044, 4.442, 10.079], [2.987, 8.352, 9.954], [8.458, 9.991, 9.67], [3.008, 7.913, 11.531], [5.812, 2.971, 5.59], [3.491, 2.856, 20.327], [1.321, 7.034, 26.185], [8.324, 7.034, 26.178], [4.824, 0.415, 24.707], [6.573, 3.079, 25.808], [8.324, 0.417, 24.709], [6.573, 4.55, 24.415], [10.076, 7.078, 24.222], [10.073, 3.079, 25.814], [4.116, 7.063, 17.692], [4.778, 8.3, 19.828], [6.571, 1.59, 20.839], [1.612, 9.699, 20.846], [6.575, 7.078, 24.222], [10.074, 4.55, 24.424], [4.652, 4.483, 20.891], [2.794, 8.066, 20.295], [4.637, 5.91, 22.521], [1.61, 3.566, 19.852], [8.324, 5.665, 24.705], [8.32, 4.227, 26.235], [2.368, 8.1, 15.329], [1.324, 5.667, 24.71], [6.916, 2.764, 22.281], [4.814, 3.185, 22.436], [6.193, 9.641, 19.716], [10.069, 4.938, 21.64], [3.404, 1.669, 22.033], [1.519, 2.041, 18.148], [6.659, 4.601, 21.328], [3.07, 1.83, 24.225], [3.072, 9.803, 24.424], [10.107, 1.493, 22.023], [1.016, 3.234, 21.763], [1.488, 0.696, 22.533], [1.322, 0.417, 24.71], [6.575, 1.827, 24.225], [6.567, 6.72, 21.986], [3.07, 7.081, 24.227], [8.917, 3.194, 21.953], [4.824, 5.666, 24.706], [10.073, 6.903, 20.888], [4.825, 7.032, 26.18], [3.477, 2.824, 15.439], [10.072, 9.801, 24.419], [4.824, 4.224, 26.233], [4.93, 0.494, 22.65], [6.574, 9.799, 24.418], [6.53, 10.162, 21.592], [8.213, 0.716, 22.623], [8.43, 5.959, 22.633], [1.323, 1.784, 26.185], [4.928, -0.124, 15.267], [9.76, 8.117, 22.282], [3.073, 3.079, 25.81], [0.333, 9.15, 15.0], [8.322, 9.476, 26.235], [1.32, 9.477, 26.236], [1.4, 8.396, 22.394], [2.806, 5.325, 20.569], [2.718, 6.858, 22.016], [3.072, 8.329, 25.812], [4.824, 9.474, 26.234], [1.324, 4.227, 26.238], [7.748, 8.455, 21.933], [8.324, 1.784, 26.184], [5.17, 8.43, 21.775], [4.823, 1.782, 26.179], [3.074, 4.552, 24.421], [10.073, 1.83, 24.228], [6.574, 8.328, 25.808], [10.072, 8.328, 25.808], [1.898, 4.842, 17.732], [5.615, 6.537, 20.095], [6.962, 7.618, 17.579], [4.44, 6.369, 16.824], [1.057, 1.12, 18.894], [4.74, 5.674, 15.957], [0.696, 2.24, 14.45], [8.021, 1.064, 15.916], [5.367, 9.324, 15.048], [10.444, 4.562, 19.75], [9.106, 8.52, 17.737], [11.009, 1.602, 20.019], [0.994, 5.398, 17.245], [1.22, 5.722, 22.65], [0.124, 2.975, 15.141], [5.553, 4.1, 18.717], [9.513, 3.754, 11.97], [7.821, 4.341, 18.289], [5.746, 2.885, 14.93], [0.151, 5.969, 16.716], [4.021, 9.75, 18.016], [1.152, 10.375, 18.76], [1.348, 8.632, 15.168], [4.71, 1.454, 17.941], [6.643, 5.76, 12.854], [7.828, 5.82, 14.85], [8.04, 8.067, 17.675], [10.091, 9.948, 21.314], [7.24, 5.792, 13.852], [7.957, 1.616, 16.937], [4.609, 2.849, 15.175], [4.364, 0.371, 18.029], [8.073, 0.491, 14.9], [3.25, 10.732, 20.651], [1.249, 1.501, 13.75], [6.708, 4.228, 18.53]]}, "run_times": ["melt and quench of 2 cells with the learned potential PET-MAD, 64 runs (180 atoms): 2,877 to 6,051 s each on 4 vCPUs (AMD EPYC, Intel Xeon).", "r²SCAN relaxation, 117 runs (180 atoms): 285 to 1,718 s each on 16 vCPUs (AMD EPYC, Intel Xeon).", "HSE06 single point, 3 runs (180 atoms): 545 to 676 s each on 16 vCPUs (AMD EPYC).", "r²SCAN relaxation, 4 runs (180 atoms): 902 to 1,943 s each on 16 vCPUs (AMD EPYC, Intel Xeon)."]}